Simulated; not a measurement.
{"formula": "Cu2SnS3", "space_group": "Cc", "property": "relaxed structure and ground state", "method": {"name": "revPBE+D3", "program": "dft", "in_general": "The crystal is relaxed with density functional theory in a plane-wave PAW code, using revPBE+D3, with spin. That is revPBE, a GGA functional, with the D3(BJ) correction for dispersion forces. DFT starts from a learned potential's guess (PET-MAD or PET-OMat) where that lies near the starting structure, and from the starting structure too where the guess goes far. A few collinear magnetic orders are tried wherever a moment survives, and the relaxation keeps the starting symmetry unless such an order lowers it. All this is at 0 K, for perfectly ordered crystals, without zero-point energy, spin–orbit coupling or a Hubbard U."}, "values": {"volume_Å3_per_atom": 19.4, "density_g_per_cm3": 4.88, "formation_energy_eV_per_atom": -0.293, "band_gap_eV": 0.0, "magnetic_order": "none"}, "structure": {"cell": {"a": 6.579, "b": 11.391, "c": 6.599, "beta": 109.71}, "sites": [["Cu", "4a", 0, 0.0808, 0], ["Cu", "4a", 0.0094, 0.2495, 0.4994], ["Sn", "4a", 0.022, 0.4065, 0.0188], ["S", "4a", 0.3694, 0.0911, 0.1161], ["S", "4a", 0.3744, 0.2632, 0.6363], ["S", "4a", 0.4108, 0.4146, 0.1368]], "relaxed_in": "revPBE+D3", "starting_structure": "a measured one from the Crystallography Open Database", "before_relaxation": {"space_group": "Cc", "cell": {"a": 6.656, "b": 11.525, "c": 6.658, "beta": 109.51}, "sites": [["Cu", "4a", 0, 0.0832, 0], ["Cu", "4a", 0.0045, 0.2475, 0.4996], ["Sn", "4a", 0.007, 0.4147, 0.0023], ["S", "4a", 0.3563, 0.0905, 0.0967], ["S", "4a", 0.3751, 0.2679, 0.6327], ["S", "4a", 0.4043, 0.4104, 0.1094]]}}, "measured": ["Measured at an unlisted temperature: a = 6.656 Å, b = 11.525 Å, c = 6.658 Å and β = 109.51° (Kumar et al., Journal of Materials Chemistry A, 2021; COD 7246217). The relaxed volume is 3.3% smaller. In the measured cell, the relaxed fractional coordinates put every atom within 0.12 Å of its measured place."], "notes_on_the_results": {"notes": ["Relaxed Cu₂SnS₃: space group Cc, 12 atoms in the primitive cell, 19.40 Å³ per atom, 4.88 g/cm³", "Neighbours: Cu1 has 4 S (1 at 2.26, 2 at 2.27 and 1 at 2.29 Å) [CuS₄ tetrahedron, angles 103 to 116°]. Cu2 has 4 S (1 at 2.26, 2 at 2.27 and 1 at 2.28 Å) [CuS₄ tetrahedron, angles 108 to 114°]. Sn has 4 S (2 at 2.41, 1 at 2.50 and 1 at 2.51 Å) [SnS₄ tetrahedron, angles 102 to 115°]. S1 has 2 Cu at 2.28 and 2.29 Å and 2 Sn at 2.50 and 2.51 Å. S2 has 3 Cu (1 at 2.26 and 2 at 2.27 Å) and 1 Sn at 2.41 Å. S3 has 3 Cu (1 at 2.26 and 2 at 2.27 Å) and 1 Sn at 2.41 Å. The shortest Cu–Sn distance is 3.64 Å, Cu–Cu 3.76 Å and Sn–Sn 3.93 Å.", "Formation energy: −0.293 eV per atom, from fcc Cu (space group Fm-3m), white Sn (space group I4_1/amd; revPBE+D3 puts this form 96 meV per atom lower than grey Sn) and orthorhombic S₈ (space group Fddd).", "Magnetism: no moments. No lower state came from starting with parallel spins.", "Band gap (revPBE+D3): none, or under 0.05 eV, as the valence and conduction bands touch or nearly do. They are at most 0.02 eV apart, and the search goes no further. The density of states at the Fermi level, averaged over about 0.1 eV, is under 0.02 per eV per atom."]}, "run_times": {"this_calculation": ["revPBE+D3 single point, 4 runs (12 atoms): from 10 s (36 k-points, spin-polarised) to 20 s (135 k-points, spin-polarised, light settings) on 4 vCPUs (AMD EPYC), summing to 62 s.", "revPBE+D3 single point (12 atoms, 448 k-points): 31 s on 16 vCPUs (Intel Xeon).", "revPBE+D3 relaxation (12 atoms, 180 k-points, 6 steps): 15 s on 16 vCPUs (AMD EPYC).", "revPBE+D3 single point with band energies (12 atoms, 6×6×6 k-mesh, bands at 277 k-points): 19 s on 16 vCPUs (AMD EPYC).", "revPBE+D3 single point with band energies, 2 runs (12 atoms, 6×6×6 k-mesh): 18 s (bands at 26 k-points) and 19 s (bands at 24 k-points) on 4 vCPUs (AMD EPYC).", "s-dftd3, D3 dispersion energies at several volumes (12 atoms): 1 s on 4 vCPUs (AMD EPYC).", "Together these used 24 vCPU-minutes."]}}